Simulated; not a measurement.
{"formula": "Ca3PtZn8", "space_group": "R-3m", "property": "relaxed structure and formation energy", "method": {"name": "r²SCAN", "program": "dft", "known_error": "On alloys and other crystals with few anions or none in our tests, it missed measured formation enthalpies by 0.05 eV per atom and volumes by 1.5% on average. Its competing phases and elements may have used any of our builds. Put on one zero, their energies agreed within 0.13 meV per atom in nine of ten, but about one magnetic run in fifty ended in another state."}, "notes": ["A learned potential took the relaxation's first steps, and DFT finished it. No distortion of lower symmetry was looked for, except any that an order of spins or orbitals brings, so the crystal may be unstable against one.", "The values with spin–orbit coupling rest on a further run, with no atom moved. All the others leave it out.", "The hull is built from a list of measured and predicted phases of these elements, in the same method. Most of those were relaxed by a learned potential and then loosely by DFT, which in a few left the potential's cell as it was.", "In our tests the cohesive energies of 22 transition metals missed by 0.4 eV per atom on average, and a compound carries its elements' errors in proportion.", "The states at the Fermi level are averaged over about 0.1 eV.", "A label such as Ca1 counts that element's sites, in the structure's order.", "The formation energy is relative to fcc Ca, fcc Pt and hcp Zn.", "Our list of phases has no other structure of this formula, so none was compared."], "values": {"formation_energy_eV_per_atom": -0.427, "energy_above_hull_meV_per_atom": 1, "cohesive_energy_eV_per_atom": 2.4, "band_gap_eV": 0.0, "states_at_fermi_level_per_eV_per_atom": 0.41, "unenhanced_sommerfeld_coefficient_mJ_per_K2_per_mol_of_atoms": 0.98, "density_g_per_cm3": 6.44, "volume_Å3_per_atom": 18.0, "magnetic_order": "none", "formation_energy_with_spin_orbit_eV_per_atom": -0.423, "band_gap_with_spin_orbit_eV": 0.0, "states_at_fermi_level_with_spin_orbit_per_eV_per_atom": 0.41, "dimensions_of_bonding": 3, "is_polar": false, "nearest_neighbours_Å": {"Zn–Zn": 2.61, "Pt–Zn": 2.68, "Ca–Zn": 3.11}, "neighbours": {"Ca1": "18 Zn (6 at 3.11 and 12 at 3.42 Å) and 2 Ca at 3.73 Å", "Ca2": "9 Zn (6 at 3.14 and 3 at 3.17 Å), 3 Pt at 3.16 Å and 4 Ca (3 at 3.31 and 1 at 3.73 Å)", "Pt": "6 Zn at 2.68 Å and 6 Ca at 3.16 Å [icosahedron]", "Zn1": "9 Zn (3 at 2.61, 3 at 2.63 and 3 at 3.11 Å) and 3 Ca at 3.11 Å", "Zn2": "6 Zn at 2.61 to 2.71 Å, 1 Pt at 2.68 Å and 5 Ca (2 at 3.14, 1 at 3.17 and 2 at 3.42 Å) [icosahedron]"}, "lowest_mixture_of_other_formulas": [{"formula": "CaZn5", "space_group": "P6/mmm", "share_of_atoms": 0.5, "formation_energy_eV_per_atom": -0.263, "structure_is_from": "the Materials Project"}, {"formula": "Ca2PtZn3", "space_group": "P6_3/mmc", "share_of_atoms": 0.5, "formation_energy_eV_per_atom": -0.592, "structure_is_by_analogy": true}], "energy_above_that_mixture_meV_per_atom": 1}, "structure": {"cell": {"a": 5.387, "c": 25.79}, "sites": [["Ca", "3a", 0, 0, 0], ["Ca", "6c", 0, 0, 0.1446], ["Pt", "3b", 0, 0, 0.5], ["Zn", "6c", 0, 0, 0.3325], ["Zn", "18h", 0.1656, 0.8344, 0.4152]], "relaxed_in": "r²SCAN", "before_relaxation": {"source": "a guess, made by putting other elements into another crystal's structure, and relaxing or resizing it with learned potentials", "space_group": "R-3m", "cell": {"a": 5.37, "c": 25.944}, "sites": [["Ca", "3a", 0, 0, 0], ["Ca", "6c", 0, 0, 0.1444], ["Pt", "3b", 0, 0, 0.5], ["Zn", "6c", 0, 0, 0.3324], ["Zn", "18h", 0.1657, 0.8343, 0.4148]]}}, "notes_on_the_results": {"notes": ["The relaxed crystal is itself among the listed phases, one built by analogy with a form of Ca₃Ni₈Pt.", "No lower state came from starting with parallel or opposed spins."]}, "run_times": {"relaxation_and_ground_state": ["The learned potential PET-MAD, first guess at the structure, which DFT may not use (12 atoms): 11 s on 4 vCPUs (AMD EPYC).", "r²SCAN single point, 9 runs (12 atoms): from 11 s (200 k-points, light settings) to 31 s (196 k-points, spin-polarised, light settings) on 4 vCPUs (AMD EPYC), summing to 2.9 min.", "r²SCAN single point, 3 runs (24 atoms, spin-polarised, light settings): from 12 s (98 k-points) to 29 s (100 k-points) on 16 vCPUs (AMD EPYC), summing to 56 s.", "r²SCAN relaxation, 2 runs (12 atoms): 10 s (196 k-points, 5 steps) and 12 s (500 k-points, 4 steps) on 16 vCPUs (AMD EPYC).", "r²SCAN single point with band energies (12 atoms, 242 k-points, bands at 150 k-points): 15 s on 16 vCPUs (AMD EPYC).", "r²SCAN single point with density of states (12 atoms, 108 k-points, 864-point k-mesh for the density of states): 10 s on 16 vCPUs (AMD EPYC).", "r²SCAN+SOC single point with density of states (12 atoms, 108 k-points, 864-point k-mesh for the density of states): 39 s on 16 vCPUs (AMD EPYC).", "Together these used 50 vCPU-minutes."]}}